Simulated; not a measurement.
{"formula": "GaMo4S8", "space_group": "F-43m", "property": "relaxed structure and ground state", "method": {"name": "LAK", "program": "VASP 6.6.1", "in_general": "The crystal is relaxed with density functional theory in VASP, a plane-wave PAW code, using LAK, a meta-GGA functional, with spin. DFT starts from a learned potential's guess (PET-MAD or PET-OMat) where that lies near the starting structure, and from the starting structure too where the guess goes far. A few collinear magnetic orders are tried wherever a moment survives, and the relaxation keeps the starting symmetry unless such an order lowers it. All this is at 0 K, for perfectly ordered crystals, without zero-point energy, spin–orbit coupling, a Hubbard U or long-range dispersion forces. VASP gives the energies, forces and stresses, and our own optimiser moves the atoms and the cell, with the stress corrected for the finite cutoff."}, "values": {"volume_Å3_per_atom": 18.89, "density_g_per_cm3": 4.8, "formation_energy_eV_per_atom": -0.941, "band_gap_eV": 0.58, "least_direct_gap_eV": 0.66, "magnetic_order": "ferromagnetic", "net_spin_moment_μB_per_formula_unit": 1.0, "largest_atomic_spin_moment_μB": 0.19}, "structure": {"cell": {"a": 9.941}, "sites": [["Ga", "4a", 0, 0, 0], ["Mo", "16e", 0.3992, 0.3992, 0.3992], ["S", "16e", 0.1341, 0.1341, 0.1341], ["S", "16e", 0.6315, 0.6315, 0.6315]], "relaxed_in": "LAK", "starting_structure": "a measured one from the Crystallography Open Database", "before_relaxation": {"space_group": "F-43m", "cell": {"a": 9.74}, "sites": [["Ga", "4a", 0, 0, 0], ["Mo", "16e", 0.3974, 0.3974, 0.3974], ["S", "16e", 0.135, 0.135, 0.135], ["S", "16e", 0.6343, 0.6343, 0.6343]]}}, "measured": ["Measured at an unlisted temperature: a = 9.740 Å (Journal of Solid State Chemistry, 1984; COD 1008242). The relaxed volume is 6.3% larger. In the measured cell, the relaxed fractional coordinates put every atom within 0.05 Å of its measured place."], "notes_on_the_results": {"notes": ["Relaxed GaMo₄S₈: space group F-43m, 13 atoms in the primitive cell, 18.89 Å³ per atom, 4.80 g/cm³", "Neighbours: Ga has 4 S at 2.31 Å [GaS₄ tetrahedron]. Mo has 6 S (3 at 2.35 and 3 at 2.68 Å) and 3 Mo at 2.83 Å [MoS₆ octahedron, uneven bonds, angles 75 to 104°]. S1 has 1 Ga at 2.31 Å and 3 Mo at 2.68 Å. S2 has 3 Mo at 2.35 Å.", "Formation energy: −0.941 eV per atom, from α-Ga (space group Cmce), bcc Mo (space group Im-3m) and orthorhombic S₈ (space group Fddd).", "Magnetism: undecided, since the lowest states are too close to rank with confidence. One has opposed spins and no net moment, and the results here are for another, which is ferromagnetic, with a net moment of 1.00 μB per formula unit (μ₀M = 0.047 T). The moments within atomic spheres, whose radii are about 0.4 of each atom's shortest bond and so grow with it, are Mo 0.19 and 0.17 μB.", "This is the lowest state found from 19 collinear starts. On one structure close to the final one, rougher runs with fewer k-points give the states these energies in meV per Mo, by the share of Mo–Mo pairs that are opposed: parallel, 0; all at 4.22 Å, +0.9. With each relaxed and with the full k-points, the best other state lies 0.7 meV per Mo higher. In the rougher runs, an opposed order at +0.9 meV per Mo has a gap in LAK that is 0.08 eV wider than parallel spins'.", "The starting symmetry leaves electrons in a partly filled degenerate level, so strains that split it were tried too, and led to this state.", "Parallel spins gain 45 meV per Mo on leaving the crystal's symmetry, under which the electrons share a degenerate level's orbitals equally. That comes from filling some of those orbitals rather than others, together with the distortion, and mostly from the filling if the atoms hardly move.", "That distortion strains the crystal by up to 1.2% and shifts atoms by up to 0.05 Å, which is averaged out in the structure above. Before that averaging, 3/4 of Mo has 6 S (3 at 2.34 to 2.35 and 3 at 2.65 to 2.68 Å) and 1/4 has 6 S (3 at 2.36 and 3 at 2.70 Å).", "Band gap (LAK): 0.58 eV, indirect, from X to Γ. Both edges belong to the minority spin. The least direct gap within one spin is 0.66 eV, at a point near k = (0.81, 0.49, 0.14). Here k is in the reciprocal axes of the conventional cell."]}, "run_times": {"this_calculation": ["VASP, LAK single point, 22 runs: from 3.1 min (13 atoms, 3×3×3 k-mesh, spin-polarised, light settings) to 18 min (13 atoms, 6×6×6 k-mesh, spin-polarised) on 4 vCPUs (AMD EPYC), summing to 3.5 h.", "VASP, LAK single point, 6 runs (spin-polarised): from 4.6 min (13 atoms, 108 k-points) to 27 min (26 atoms, 64 k-points, light settings) on 16 vCPUs (AMD EPYC), summing to 81 min.", "The learned potential PET-OMat, finite-difference Hessian to precondition DFT's relaxation, 3 runs: from 8 s (13 atoms) to 12 s (26 atoms) on 4 vCPUs (AMD EPYC), summing to 31 s.", "VASP, LAK relaxation, 3 runs (spin-polarised): from 12 min (13 atoms, 5×5×5 k-mesh, 5 steps) to 31 min (26 atoms, 36 k-points, 4 steps) on 16 vCPUs (AMD EPYC), summing to 63 min.", "VASP, LAK single point with band energies (13 atoms, 108 k-points, bands at 104 k-points, spin-polarised): 14 min on 16 vCPUs (Intel Xeon).", "Together these used 56 vCPU-hours."]}}